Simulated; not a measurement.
{"formula": "C17H12ClNO", "space_group": "P-1", "property": "relaxed structure and formation energy", "method": {"name": "r²SCAN+rVV10", "program": "dft", "known_error": "On molecular and organic crystals with hydrogen in our tests, none with a Hubbard U, it put 14 formation energies 0.1 eV per atom below their measured enthalpies, and made volumes 5% too small, on average. Its competing phases and elements may have used any of our builds. Put on one zero, their energies agreed within 0.13 meV per atom in nine of ten, but about one magnetic run in fifty ended in another state."}, "notes": ["The hull is built from a list of measured and predicted phases of these elements, in the same method. Most of those were relaxed by a learned potential and then loosely by DFT, which in a few left the potential's cell as it was.", "The formation energy leaves out zero-point energy, which matters with so much hydrogen, and in our tests those of compounds rich in N–H bonds lay 0.06 to 0.19 eV per atom below their measured enthalpies.", "The cohesive energy is relative to free atoms, and not to free molecules.", "An organic compound can lie far above the hull and still keep, since its bonds change only over high barriers.", "The groups are judged by their atoms' distances, and leave out bonds to metals.", "A label such as C1 counts that element's sites, in the structure's order.", "The formation energy is relative to graphite, H₂ molecules, O₂ molecules, N₂ molecules and Cl₂ molecules.", "Our list of phases has no other structure of this formula, so none was compared.", "In a crystal of molecules, the gap in r²SCAN+rVV10 was typically 35 to 45% narrower than by G₀W₀ in our tests."], "values": {"formation_energy_eV_per_atom": -0.076, "energy_above_hull_meV_per_atom": 216, "cohesive_energy_eV_per_atom": 5.33, "band_gap_eV": 2.87, "gap_is_direct": false, "least_direct_gap_eV": 2.89, "density_g_per_cm3": 1.45, "volume_Å3_per_atom": 10.1, "magnetic_order": "none", "covalent_groups_of_non_metals_per_formula_unit": {"C17H12ClNO": 1}, "dimensions_of_bonding": 0, "is_polar": false, "nearest_neighbours_Å": {"H–N": 1.02, "C–H": 1.08, "C–O": 1.23, "C–C": 1.37, "C–Cl": 1.74}, "neighbours": {"C1, C4, C6, C8, C9, C10, C11, C12, C13, C14 and C15": "1 H at 1.08 to 1.09 Å and 2 C at 1.37 to 1.42 Å (C–C–C 119 to 121°)", "C2, C3 and C7": "3 C at 1.38 to 1.49 Å", "C5": "1 O at 1.23 Å, 1 N at 1.36 Å and 1 C at 1.49 Å", "C16": "2 C at 1.40 Å and 1 N at 1.41 Å", "C17": "2 C at 1.39 Å (121° apart) and 1 Cl at 1.74 Å", "H1, H2, H3, H4, H5, H6, H7, H8, H9, H10 and H12": "1 C at 1.08 to 1.09 Å", "H11": "1 N at 1.02 Å, facing 1 O at 1.88 Å (N–H···O 154°)", "O": "1 C at 1.23 Å", "N": "1 H at 1.02 Å and 2 C at 1.36 and 1.41 Å (C–N–C 125°)", "Cl": "1 C at 1.74 Å"}, "lowest_mixture_of_other_formulas": [{"formula": "C", "share_of_atoms": 0.484}, {"formula": "CH4", "space_group": "I-43m", "share_of_atoms": 0.234, "formation_energy_eV_per_atom": -0.258, "structure_is_from": "the Materials Project"}, {"formula": "NH4Cl", "space_group": "P-43m", "share_of_atoms": 0.188, "formation_energy_eV_per_atom": -0.706, "structure_is_from": "the Materials Project"}, {"formula": "H2O", "space_group": "R-3", "share_of_atoms": 0.094, "formation_energy_eV_per_atom": -1.067, "structure_is_from": "the Materials Project"}], "energy_above_that_mixture_meV_per_atom": 216}, "structure": {"cell": {"a": 5.042, "b": 10.343, "c": 13.203, "alpha": 72.76, "beta": 80.87, "gamma": 82}, "sites": [["C", "2i", 0.049, 0.1365, 0.1611], ["C", "2i", 0.0516, 0.0629, 0.6873], ["C", "2i", 0.0833, 0.9833, 0.7944], ["C", "2i", 0.1111, 0.983, 0.3706], ["C", "2i", 0.1541, 0.2717, 0.5345], ["C", "2i", 0.1857, 0.5023, 0.3294], ["C", "2i", 0.1933, 0.1815, 0.6432], ["C", "2i", 0.2047, 0.1779, 0.2198], ["C", "2i", 0.2108, 0.5806, 0.2236], ["C", "2i", 0.2352, 0.1003, 0.3253], ["C", "2i", 0.2501, 0.0245, 0.8534], ["C", "2i", 0.361, 0.2152, 0.7026], ["C", "2i", 0.3485, 0.537, 0.8082], ["C", "2i", 0.3739, 0.6147, 0.7023], ["C", "2i", 0.3883, 0.1371, 0.8082], ["C", "2i", 0.3939, 0.4042, 0.3672], ["C", "2i", 0.4428, 0.5603, 0.1558], ["H", "2i", 0.0232, 0.1955, 0.0797], ["H", "2i", 0.0047, 0.5169, 0.3822], ["H", "2i", 0.0505, 0.6575, 0.1943], ["H", "2i", 0.1372, 0.9245, 0.4517], ["H", "2i", 0.1689, 0.5524, 0.8619], ["H", "2i", 0.2122, 0.6906, 0.673], ["H", "2i", 0.2709, 0.9634, 0.9348], ["H", "2i", 0.304, 0.2705, 0.186], ["H", "2i", 0.3598, 0.1332, 0.371], ["H", "2i", 0.4698, 0.3048, 0.6688], ["H", "2i", 0.4378, 0.7103, 0.4978], ["H", "2i", 0.5196, 0.1664, 0.8532], ["O", "2i", 0.0686, 0.7008, 0.4983], ["N", "2i", 0.3809, 0.3224, 0.4738], ["Cl", "2i", 0.4729, 0.6601, 0.0237]], "relaxed_in": "r²SCAN+rVV10", "before_relaxation": {"source": "a measured one from the Crystallography Open Database", "space_group": "P-1", "cell": {"a": 5.048, "b": 10.72, "c": 13.391, "alpha": 71.59, "beta": 80.79, "gamma": 82.64}, "sites": [["C", "2i", 0.0444, 0.1348, 0.1587], ["C", "2i", 0.057, 0.0609, 0.6904], ["C", "2i", 0.0864, 0.9835, 0.7968], ["C", "2i", 0.102, 0.9851, 0.3672], ["C", "2i", 0.1574, 0.2672, 0.5372], ["C", "2i", 0.1927, 0.4974, 0.3346], ["C", "2i", 0.1954, 0.1786, 0.6464], ["C", "2i", 0.1956, 0.1758, 0.2164], ["C", "2i", 0.2148, 0.5756, 0.2296], ["C", "2i", 0.2233, 0.1001, 0.3217], ["C", "2i", 0.2488, 0.0252, 0.8555], ["C", "2i", 0.356, 0.2134, 0.7056], ["C", "2i", 0.3577, 0.5405, 0.8062], ["C", "2i", 0.38, 0.6188, 0.7014], ["C", "2i", 0.382, 0.1366, 0.8107], ["C", "2i", 0.3953, 0.3993, 0.3695], ["C", "2i", 0.4384, 0.5559, 0.1604], ["H", "2i", 0.0265, 0.1863, 0.0876], ["H", "2i", 0.0395, 0.5107, 0.3826], ["H", "2i", 0.0767, 0.6425, 0.2054], ["H", "2i", 0.1242, 0.9351, 0.4383], ["H", "2i", 0.2045, 0.5529, 0.8545], ["H", "2i", 0.2409, 0.6853, 0.6776], ["H", "2i", 0.2651, 0.9749, 0.9271], ["H", "2i", 0.282, 0.2553, 0.1855], ["H", "2i", 0.3277, 0.1294, 0.3618], ["H", "2i", 0.4508, 0.2904, 0.675], ["H", "2i", 0.4652, 0.704, 0.4953], ["H", "2i", 0.4926, 0.1623, 0.8507], ["O", "2i", 0.0646, 0.7066, 0.4949], ["N", "2i", 0.3837, 0.3167, 0.4761], ["Cl", "2i", 0.4641, 0.6558, 0.0288]]}}, "measured": ["Measured at 150 K: a = 5.048 Å, b = 10.720 Å, c = 13.391 Å, α = 71.59°, β = 80.79° and γ = 82.64° (Chem.Commun., 2012; COD 7108663). The relaxed volume is 4.5% smaller. In the measured cell, the relaxed fractional coordinates put every atom but H within 0.09 Å of its measured place, and every H within 0.24 Å. A measured place of H is often rough, above all where it was found with X-rays, which hardly see H and put it too near the atom that it is bonded to."], "notes_on_the_results": {"notes": ["DFT reaches this structure both by itself and after a learned potential has taken the relaxation's first steps. No distortion of lower symmetry was looked for, except any that an order of spins or orbitals brings, so the crystal may be unstable against one.", "The strongest bonds, judged by their lengths, form separate C₁₇H₁₂ONCl groups, and the shortest contact between those is H–O at 1.88 Å. Between atoms other than H it is O–N at 2.83 Å.", "No moments survive from a start with parallel spins.", "The band gap is indirect, from the zone-boundary point k = (0.5, 0, 0) to a point near k = (0.41, 0.45, −0.08). The least direct gap lies at the zone-boundary point k = (0.5, 0.5, 0.5). Here k is in the reciprocal axes of the conventional cell."]}, "run_times": {"relaxation_and_ground_state": ["The learned potential PET-MAD, first guess at the structure, which DFT may not use (64 atoms): 52 s on 4 vCPUs (AMD EPYC).", "r²SCAN+rVV10 single point, 2 runs (64 atoms, 16 k-points, spin-polarised): 23 to 31 s each on 16 vCPUs (Intel Xeon).", "r²SCAN+rVV10 relaxation, 4 runs (64 atoms): from 20 s (16 k-points, 2 steps) to 69 s (16 k-points, 12 steps) on 16 vCPUs (Intel Xeon), summing to 2.6 min.", "r²SCAN+rVV10 single point with band energies, 3 runs (64 atoms, 16 k-points): from 15 s (bands at 15 k-points) to 36 s (bands at 44 k-points) on 16 vCPUs (Intel Xeon), summing to 87 s.", "Together these used 83 vCPU-minutes."]}}